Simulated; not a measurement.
{"formula": "Cr5Ir", "space_group": "P4/mmm", "property": "electric field gradients and quadrupole couplings", "method": {"name": "r²SCAN", "program": "dft", "known_error": "These runs use the DFT code's usual PAW data, as the ground state did."}, "notes": ["The gradients are for atoms at rest. Vzz is the tensor's principal value of largest size. A coupling is the size of eQVzz/h, for the isotope's tabulated quadrupole moment Q (Stone, IAEA, INDC(NDS)-0833, 2021). A site's number counts its element's sites in the structure's order.", "Spin–orbit coupling is left out, which can move the gradients at and beside Ir. In our tests it moved some heavy elements' by next to nothing, and Bi's in Bi₂Se₃ by over half.", "The gradients are those of the magnetic state, whose order, uneven filling of the orbitals or slight distortion can give a site a gradient or an asymmetry that the structure's symmetry forbids. Where it makes a site's atoms differ, the largest is given. An NQR line leaves out the hyperfine field of that order, which would split it.", "The remaining notes are on the crystal's structure and ground state.", "r²SCAN puts the magnetic metals Cr, Fe and Co too low in energy beside many of their compounds, so one that has been made can seem unstable, most of all where that element is among its competing phases.", "r²SCAN can give a metal moments that are too large, or that the real one lacks, and can choose the wrong order.", "r²SCAN's large moments on Cr made several metals' volumes over 5% too large in our tests."], "caution": "Some of these results are doubtful; see the notes after them.", "values": {"sites": {"Cr1": {"Vzz_1e21_V_per_m2": 0.6, "asymmetry": 0.0, "isotope": "53Cr", "quadrupole_coupling_size_MHz": 2.17, "highest_NQR_line_MHz": 1.08}, "Cr2": {"Vzz_1e21_V_per_m2": -0.47, "asymmetry": 0.0, "isotope": "53Cr", "quadrupole_coupling_size_MHz": 1.72, "highest_NQR_line_MHz": 0.859}, "Cr3": {"Vzz_1e21_V_per_m2": 0.83, "asymmetry": 0.0, "isotope": "53Cr", "quadrupole_coupling_size_MHz": 3.02, "highest_NQR_line_MHz": 1.51}, "Ir": {"Vzz_1e21_V_per_m2": -0.9, "asymmetry": 0.0, "Vzz_axis": "along c", "isotope": "191Ir", "quadrupole_coupling_size_MHz": 17.7, "highest_NQR_line_MHz": 8.85}}}, "structure": {"cell": {"a": 2.956, "c": 9.037}, "sites": [["Cr", "1a", 0, 0, 0], ["Cr", "2g", 0, 0, 0.3209], ["Cr", "2h", 0.5, 0.5, 0.164], ["Ir", "1d", 0.5, 0.5, 0.5]], "relaxed_in": "r²SCAN", "starting_structure": "a calculated one from the Alexandria database"}, "ground_state": {"method": "r²SCAN", "program": "dft", "energy_above_hull_meV_per_atom": 100, "magnetic_order": "ferrimagnetic"}, "notes_on_the_results": {"notes": ["By Löwdin's projections in the DFT code, Ir's d orbitals hold 8.00 electrons, and dxy + dx²−y² − (dxz + dyz)/2 − dz² is −0.04, with z along the axis of Vzz. These counts move charge from anions to cations, so they compare only between sites with like neighbours, and to about 0.03 electron. A positive imbalance makes Vzz more positive, but uneven p orbitals, which aren't counted, often outweigh it.", "The gradient at Ir is less sure than the known error says.", "At Cr1, Cr2 and Cr3, a coarser mesh of k-points may change the gradient by up to a quarter, or by 0.04 × 10²¹ V/m² where it is small."]}, "run_times": {"this_property": ["r²SCAN single point with electric field gradients (6 atoms, 4,800 k-points, spin-polarised): 8.1 min on 4 vCPUs (Intel Xeon).", "r²SCAN single point with electric field gradients on a coarser k-mesh as a check (6 atoms, 2,250 k-points, spin-polarised): 2.7 min on 4 vCPUs (Intel Xeon).", "r²SCAN single point (6 atoms, 1,152 k-points, spin-polarised): 85 s on 4 vCPUs (Intel Xeon).", "Together these used 49 vCPU-minutes."]}}